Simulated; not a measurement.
{"formula": "YMg3Pt2", "space_group": "C2/m", "property": "Bader charges", "method": {"name": "r²SCAN, with Bader's analysis of the density", "program": "our DFT code", "known_error": "In our tests on over 100 crystals, our DFT code's and VASP's mean charges of an element differed by 0.01 e in the median, and by about 0.3 e at most, in perchlorates, where our DFT code's match a calculation with all the electrons."}, "notes": ["Sites are numbered by element in the order of the structure's list, and are given only where an element's atoms differ by 0.05 e or more.", "A Bader charge is not an oxidation state: in a salt it's usually smaller, and in an alloy it also counts how the atoms share the space.", "Our own script averages the atoms' charges, and gives any maximum of the density on a bond between two like atoms of a non-metal or metalloid to those atoms.", "Electrons between the atoms, as in an electride, count as an atom's unless the density has a maximum there.", "The values leave out spin–orbit coupling."], "caution": "The crystal's structure or ground state is in some doubt; see the notes after the results.", "values": {"mean_charges_e": {"Y": 1.74, "Mg": 1.44, "Pt": -3.03}, "charges_of_unlike_sites_e": {"Mg1": 1.37, "Mg2": 1.51, "Mg3": 1.44, "Pt1": -3.32, "Pt2": -2.74}, "mean_basin_volumes_Å3": {"Y": 15.9, "Mg": 7.9, "Pt": 41.9}}, "structure": {"cell": {"a": 16.174, "b": 4.006, "c": 8.902, "beta": 121.09}, "sites": [["Y", "4i", 0.1288, 0, 0.1504], ["Mg", "4i", 0.0269, 0, 0.6831], ["Mg", "4i", 0.3226, 0, 0.1076], ["Mg", "4i", 0.349, 0, 0.5098], ["Pt", "4i", 0.2132, 0, 0.7318], ["Pt", "4i", 0.4987, 0, 0.1526]], "relaxed_in": "r²SCAN", "starting_structure": "a calculated one from the Alexandria database"}, "ground_state": {"method": "r²SCAN", "program": "our DFT code", "energy_above_hull_meV_per_atom": 74, "magnetic_order": "none"}, "notes_on_the_results": {"notes": ["The remaining notes are on the crystal's structure and ground state.", "Another structure of this formula, one built by analogy with a form of Tm₃YPt₂, in space group Pmc2_1, lies 72 meV per atom below the crystal."]}, "run_times": {"this_property": ["Our DFT code, r²SCAN single point with Bader charges (12 atoms, 360 k-points): 19 s on 16 vCPUs (Intel Xeon)."]}}